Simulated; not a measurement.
{"formula": "Li3CuSe2", "space_group": "Ibam", "property": "effective masses", "method": {"name": "r²SCAN without spin–orbit coupling or phonons, as the bare bands' conductivity masses, averaged over each edge's carriers at 300 K", "program": "The DFT code and BoltzTraP2 26.3.1", "known_error": "In our tests against HSE06 with spin–orbit coupling, r²SCAN's mean masses were 8% off for the electrons of 12 semiconductors and 13% off for the holes of nine, which were mostly too light."}, "notes": ["A carrier's mass is the harmonic mean over directions.", "The distance to the next band is the least at one k-point, among the states within 0.1 eV of the edge.", "Coordinates of k are in the reciprocal axes of the conventional cell.", "The remaining notes are on the crystal's structure and ground state.", "r²SCAN puts Cu's and Ag's filled d levels too high, so such a compound's gap is typically 0.6 to 1.1 eV too narrow, and can close."], "caution": "Some of these results are doubtful; see the notes after them.", "values": {"electron_mass_mₑ": 0.38, "electron_masses_by_direction_mₑ": {"along a": 0.35, "along c": 0.37, "along b": 0.43}, "electron_density_of_states_mass_mₑ": 0.49, "effective_density_of_conduction_states_at_300_K_per_cm3": 8.5e+18, "conduction_bottom_at": "Γ", "distance_to_the_next_conduction_band_eV": 0.44, "hole_mass_mₑ": 1.2, "hole_masses_by_direction_mₑ": {"along c": 0.76, "along b": 1.7, "along a": 1.9}, "hole_density_of_states_mass_mₑ": 1.5, "effective_density_of_valence_states_at_300_K_per_cm3": 4.7e+19, "valence_top_at": "zone-boundary point k = (0, 1, 0)", "distance_to_the_next_valence_band_eV": 0.17}, "structure": {"cell": {"a": 5.994, "b": 11.77, "c": 6.314}, "sites": [["Li", "4a", 0, 0, 0.25], ["Li", "8g", 0, 0.2665, 0.25], ["Cu", "4d", 0.5, 0, 0], ["Se", "8j", 0.2266, 0.1333, 0]], "relaxed_in": "r²SCAN", "starting_structure": "a calculated one, made by putting other elements into a structure from the Materials Project or the Crystallography Open Database and relaxing it with the learned potential PET-OMat"}, "ground_state": {"method": "r²SCAN", "program": "dft", "energy_above_hull_meV_per_atom": 38, "magnetic_order": "none"}, "notes_on_the_results": {"notes": ["HSE06 puts the valence top at zone-boundary point k = (0.5, 0.5, 0), so the holes' masses may differ from these."]}, "run_times": {"this_property": ["r²SCAN single point with band energies (12 atoms, 48 k-points, bands at 48 k-points): 12 s on 4 vCPUs (Intel Xeon).", "r²SCAN single point with band energies, 5 runs (12 atoms, 48 k-points): from 6 s (bands at 233 k-points) to 17 s (bands at 320 k-points) on 16 vCPUs, summing to 48 s.", "BoltzTraP2, band interpolation and Boltzmann transport (12 atoms, 4 bands, 591 irreducible k-points): 18 s on 4 vCPUs (Intel Xeon).", "Together these used 15 vCPU-minutes."]}}